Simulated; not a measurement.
{"subject": "Segregation of P in place of Mo to the (211) twin boundary of MoSi2 (C11b)", "series": ["Guests in place of Mo at the (211) twin boundary of MoSi2 (C11b), in which the guest changes", "P in place of Mo at the grain boundaries of MoSi2 (C11b), in which the boundary changes"], "method": "Plane-wave PAW r²SCAN, at a cutoff of 450 eV, with no spin–orbit coupling, zero-point energy or entropy. The periodic cell has 162 sites and one guest for every 0.85 nm² of the boundary, 8.4 Å from its images. Its size is fixed, and its second boundary, whose atoms are held, is 12.9 Å away. The learned potential PET-MAD proposed forms at the boundary from 29 starts. r²SCAN relaxed 5 of those forms, mostly the likeliest to be lowest. The perfect crystal, in a cell of 81 sites, was searched likewise. Throughout, the perfect crystal included, the guest replaces one Mo atom. It may prefer another sort of site, which isn't compared here. A guest beside a vacancy wasn't tried, and a large one may lie lower there. Relaxations ran to 0.015 eV/Å, looser than the program's default, on 4 k-points with a Gaussian smearing of 0.25 eV. Each energy is a single point on 27 k-points, at a smearing of 0.15 eV, with a search for lower electronic states, extrapolated to no smearing. In those the program solves a few k-points and interpolates to the rest, which isn't its default, and the search's trials take a coarser mesh. The other cells' meshes are about as dense. The other methods are such single points on r²SCAN's lowest structures, scaled to their own volume of MoSi2: PBEsol (300 eV, lengths × 0.9978) and RPBE (300 eV, lengths × 1.0101). Neighbours are an element's atoms up to 1.25 times as far as its nearest. A segregation energy is a form's energy less that of the guest's lowest form in the perfect crystal, so a negative one means that the boundary binds it. The perfect crystal's lowest form was also relaxed in r²SCAN in a cell of 432 sites. That changes its lowest energy by -0.09 eV in r²SCAN, -0.07 eV in PBEsol and -0.07 eV in RPBE, and the segregation energies count from there. Whether the guest would dissolve or precipitate isn't tested.", "known_errors": "In our tests on 6 cases in conducting compounds, twice the area moved the lowest segregation energy by 0.03 eV on average (3% of the mean size, and at most 0.05 eV), and the change in the work of separation by 0.02 eV on average (2% of the mean size, and at most 0.03 eV). Harder searches on other potentials found a form over 0.05 eV lower, in the bulk or at the boundary, in 1 of 20 random cases, and on the faces in 1 of 20. The wider cells were of NiAl, RuAl and TiN, the searches were in those, ZrN and TaN, and neither had a silicide or an antisite. In MoSi2 and WSi2 a defect's energy can converge slowly with the cell's size. So a weak binding's sign may differ at a lower coverage. ", "lab_check": "Too few measurements could be compared to pass or fail our segregation energies in conducting compounds. Against the only one, a loosely measured free energy in NiAl, r²SCAN bound the guest too strongly, by 438% of the measured size.", "clean_boundary": {"method": "r²SCAN", "crystal": "C11b", "disorientation_deg": 42.11, "energy_J_m2": 1.551, "excess_volume_A": 0.22, "work_of_separation_J_m2": 3.24, "roomiest_hole_radius_A": 2.23, "roomiest_hole_radius_in_the_bulk_A": 1.73, "repeat_in_coincidence_cells": 1, "found_by": "A search of 886 trials on interatomic potentials, ranked by the learned PET-MAD, varied the grains' slide, the boundary's number of atoms and its repeat, at the crystal's composition. r²SCAN relaxed the lowest candidates, and this is the lowest of those that ended soundly, or the simplest that ties with it."}, "in_the_perfect_crystal": [{"form": "in place of Mo", "r²SCAN": {"site_without_the_guest": {"neighbours": "10 Si at a mean 2.60 Å and 4 Mo at a mean 3.20 Å", "Voronoi_volume_A3": 13.3}, "guest_off_that_site_A": 0.73, "guest_to_neighbours_A": {"Si": [2.26, 2.26, 2.3, 2.69, 2.69], "Mo": [2.69, 3.33, 3.33]}, "guest_Voronoi_volume_A3": 13.8, "largest_move_of_the_host_A": 0.18, "guest_Bader_charge_e": -1.48}}], "at_the_boundary": [{"form": "in place of Mo, 1.1 Å from the plane", "such_places_per_nm2": 7.03, "r²SCAN": {"site_without_the_guest": {"neighbours": "9 Si at a mean 2.59 Å and 4 Mo at a mean 3.20 Å", "Voronoi_volume_A3": 14.0}, "guest_off_that_site_A": 1.03, "guest_to_neighbours_A": {"Si": [2.25, 2.33, 2.64, 2.66, 2.68], "Mo": [2.77, 2.78]}, "guest_Voronoi_volume_A3": 15.4, "largest_move_of_the_host_A": 0.66, "guest_Bader_charge_e": -1.18, "segregation_energy_eV": -2.45}}, {"form": "in place of Mo, 0.5 Å from the plane (the roomiest site)", "such_places_per_nm2": 3.51, "r²SCAN": {"site_without_the_guest": {"neighbours": "10 Si at a mean 2.65 Å and 4 Mo at a mean 3.29 Å", "Voronoi_volume_A3": 14.4}, "guest_off_that_site_A": 0.87, "guest_to_neighbours_A": {"Si": [2.26, 2.32, 2.35, 2.43, 2.45, 2.78], "Mo": [2.54]}, "guest_Voronoi_volume_A3": 13.3, "largest_move_of_the_host_A": 0.87, "guest_Bader_charge_e": -1.47, "segregation_energy_eV": -1.92}}, {"form": "off its site, 1.5 Å from the plane, with one Mo site (the tightest) left empty 1.6 Å away", "such_places_per_nm2": 7.03, "r²SCAN": {"site_without_the_guest": {"neighbours": "9 Si at a mean 2.59 Å and 4 Mo at a mean 3.21 Å", "Voronoi_volume_A3": 13.7}, "guest_off_that_site_A": 1.64, "guest_to_neighbours_A": {"Si": [2.23, 2.28, 2.39, 2.75], "Mo": [2.46, 2.63]}, "guest_Voronoi_volume_A3": 14.6, "largest_move_of_the_host_A": 0.72, "guest_Bader_charge_e": -1.37, "segregation_energy_eV": -1.58}}], "lowest_form": {"segregation_energy_eV": {"r²SCAN": -2.45, "PBEsol": -2.23, "RPBE": -2.14}, "agreement": "The methods agree on the sign. In r²SCAN, PBEsol and RPBE the boundary binds the guest. They span 0.31 eV, or 13% of the largest."}, "cohesion": {"method": "The cell is parted at the weakest cut that was found for the clean boundary (others may be as weak) by 13 Å of vacuum, with a dipole correction, and relaxed. The change in the work of separation is the guest's energy on the faces less that in its lowest form at the boundary (Rice and Wang's measure), so a positive one strengthens it and a negative one embrittles it. This is ideal brittle parting, with no plasticity, and it matters only as far as the guest gathers there. r²SCAN relaxed 5 of the potential's forms on the faces.", "lab_check": "Too few measurements could be compared to pass or fail our changes to cohesion in conducting compounds. r²SCAN had the right sign for 0 of 2 guests that mechanical tests find to strengthen NiAl's boundaries, or for 2 of 2 with the guest left where the cut finds it. No other compound was checked.", "with_the_guest_in_its_lowest_form_on_or_just_under_either_face": {"form": "0.5 Å beyond the outermost plane of a face that ends in Mo and Si, with one Mo site left empty 3.1 Å away", "r²SCAN": {"site_without_the_guest": {"neighbours": "7 Si at a mean 2.55 Å and 2 Mo at a mean 3.15 Å"}, "guest_off_that_site_A": 3.07, "guest_to_neighbours_A": {"Si": [2.23, 2.27, 2.46], "Mo": [2.72]}, "largest_move_of_the_host_A": 0.33, "guest_Bader_charge_e": -1.3, "change_in_work_function_eV": 0.05, "segregation_energy_eV": -5.51}, "change_in_work_of_separation_eV_per_guest": {"r²SCAN": -3.05, "PBEsol": -2.78, "RPBE": -2.83}, "at_this_coverage": {"r²SCAN": {"J_m2": -0.57, "percent_of_the_clean_work": -17.7}}, "agreement": "The methods agree on the sign. In r²SCAN, PBEsol and RPBE it lowers the work of separation of the boundary. They span 0.27 eV, or 9% of the largest."}, "with_the_guest_left_where_that_cut_finds_it": {"form": "0.3 Å beyond the outermost plane of a face that ends in Mo and Si, with one Mo site left empty 1.9 Å away", "r²SCAN": {"site_without_the_guest": {"neighbours": "7 Si at a mean 2.55 Å and 2 Mo at a mean 3.15 Å"}, "guest_off_that_site_A": 1.87, "guest_to_neighbours_A": {"Si": [2.26, 2.35, 2.74], "Mo": [2.57]}, "largest_move_of_the_host_A": 0.23, "guest_Bader_charge_e": -0.99, "change_in_work_function_eV": -0.03, "segregation_energy_eV": -5.17}, "change_in_work_of_separation_eV_per_guest": {"r²SCAN": -2.72, "PBEsol": -2.56, "RPBE": -2.43}, "at_this_coverage": {"r²SCAN": {"J_m2": -0.51, "percent_of_the_clean_work": -15.8}}, "agreement": "The methods agree on the sign. In r²SCAN, PBEsol and RPBE it lowers the work of this parting, which isn't the easiest. They span 0.29 eV, or 11% of the largest."}}, "structure": {"about": "The lowest form at the boundary, relaxed in r²SCAN, in Å, from the guest outwards. The boundary is normal to z.", "cell": [[9.307, 3.974, 0.0], [-2.864, 7.948, 0.0], [0.0, 0.0, 25.791]], "atoms": "P 0.00 0.00 0.00; Si 1.36 -0.71 1.64; Si -0.64 -2.24 -0.05; Si 1.70 2.01 -0.05; Si -1.62 1.96 0.80; Si -0.01 -1.14 -2.43; Mo 2.08 0.27 -1.81; Mo -0.80 0.46 2.63; Si -0.03 1.40 -2.83; Si -2.91 -0.83 -0.95; Si -0.78 -2.12 2.31; Si 1.34 1.90 2.24; Si -0.74 3.18 -0.96; Si 2.13 -2.30 -1.34; Si -2.87 1.66 -1.37; Mo 1.39 -3.33 1.11; Mo 3.58 0.66 1.10; Mo -2.15 0.01 -3.25; Mo -3.74 0.71 1.09; Si 3.40 -1.85 1.04; Mo 0.01 -3.67 -1.91; Si 2.16 2.85 -2.35; Si -2.92 -0.88 3.08; Si -3.81 -1.79 1.07; Si -2.17 -2.56 -2.78; Si -0.78 3.05 3.02; Si 4.31 -0.86 -0.91; Mo -2.84 -3.44 -0.50; Mo 2.10 0.22 3.97; Si -0.03 -1.18 4.53; Mo 1.46 4.47 -0.51; Mo 0.71 -0.25 -4.69; Si 2.10 -2.38 3.56; Si 4.29 1.68 -1.35; Si -0.99 -4.56 1.24; Si -2.93 1.64 3.49; Si 2.85 -1.40 -3.75; Si 3.29 3.45 1.21; Si -2.17 2.58 -3.76; Si -0.05 1.37 4.92; Si 0.70 -2.83 -4.21; Mo -0.01 3.98 -3.25; Si 2.83 1.14 -4.18; Mo -2.92 -3.49 2.66; Si 4.28 -0.91 3.09; Mo -5.01 0.28 -1.90; Mo 1.38 4.45 2.67; Mo -0.03 -3.75 4.01; Si -1.44 -1.65 -5.15; Si 0.70 2.33 -5.14; Si 2.13 2.81 4.49; Si 4.23 1.64 3.51; Mo -2.18 -0.02 5.41; Si -1.44 0.89 -5.62; Si -4.32 -1.40 -3.75; Mo 4.97 0.02 -3.24; Si -2.10 -5.09 -2.34; Si -2.20 -2.61 4.93; Si -5.68 1.91 -0.15; Si -4.32 1.15 -4.18; Si 2.14 5.39 -2.78; Mo -5.05 0.23 4.02; Mo -1.46 -4.22 -4.68; Si -5.75 1.88 2.31; Mo 2.84 3.72 -4.68; Mo -0.04 3.94 5.41; Si 2.83 -1.43 5.90; Si -2.18 2.54 5.89; Mo 0.69 -0.28 6.82; Si 0.68 -2.87 6.34; Si 1.43 -1.91 -6.59; Si 2.83 1.11 6.35; Mo -3.58 -0.51 -6.05; Mo 3.57 -0.51 -6.07; Mo -1.45 3.47 -6.07; Si -2.16 -5.14 4.51; Si 1.41 0.63 -7.01; Mo 4.96 -0.02 5.41; Si -3.60 -3.09 -5.61; Si -4.33 -1.43 5.90; Si 0.70 4.86 -5.62; Mo -0.73 -0.78 -7.49; Si 2.11 5.34 4.94; Si -1.47 -1.68 7.29; Si 0.68 2.29 7.29; Si -4.34 1.11 6.33; Si 3.57 2.07 -6.57; Si -3.59 2.07 -6.57; Si -0.74 -3.34 -7.00; Si 5.71 -1.65 -5.14; Si -1.47 0.86 7.76; Mo -1.47 -4.26 6.82; Si -0.73 1.80 -7.98; Mo 2.83 3.69 6.82; Mo 1.41 3.19 -7.49; Si -2.87 -2.18 -7.98; Si -2.91 0.35 -8.40; Mo 3.55 -0.54 8.22; Mo -3.61 -0.54 8.22; Mo -1.46 3.44 8.22; Si 1.41 -1.93 8.72; Si 3.56 4.60 -7.00; Si -3.61 -3.12 7.76; Si 0.68 4.83 7.76; Mo 2.12 -1.04 -8.88; Si 1.40 0.61 9.14; Si 4.29 -2.18 -7.98; Mo -2.88 -4.75 -7.49; Si 2.10 -3.63 -8.41; Si 5.69 -1.68 7.30; Si 4.25 0.35 -8.40; Si 3.56 2.04 8.72; Si -3.60 2.04 8.72; Mo -0.74 -0.80 9.64; Si 0.02 -2.45 -9.38; Si 2.16 1.53 -9.39; Si -0.75 -3.36 9.14; Mo -2.89 2.93 -8.88; Si -0.01 0.08 -9.83; Mo 1.40 3.17 9.64; Mo 4.27 2.93 -8.87; Si -0.74 1.78 10.13; Mo -2.15 -1.29 -10.26; Mo -0.01 2.68 -10.26; Si -5.00 1.53 -9.38; Si -2.88 -2.19 10.13; Si -2.16 -3.89 -9.83; Si 3.54 4.58 9.14; Si 2.13 4.06 -9.83; Si -2.20 1.29 -10.60; Si -2.92 0.34 10.55; Mo -2.89 -4.77 9.64; Si 4.28 -2.19 10.13; Mo 2.11 -1.06 11.02; Si 2.82 -2.68 -10.60; Si 2.10 -3.64 10.55; Si 4.24 0.34 10.55; Mo 5.00 -1.29 -10.26; Si -4.34 -2.68 -10.60; Mo -2.90 2.92 11.02; Si 0.01 -2.45 11.53; Si 2.16 1.52 11.53; Si 0.96 1.01 -11.82; Mo 0.77 -1.48 -11.82; Si -0.01 0.08 11.98; Mo 4.26 2.92 11.02; Si 3.17 -0.27 -11.82; Si -1.18 -2.96 -11.82; Mo 2.92 2.49 -11.82; Si -3.99 -0.27 -11.82; Si -1.84 3.70 -11.82; Mo -2.15 -1.29 12.40; Si -5.00 1.52 11.53; Mo -0.01 2.68 12.40; Si -2.16 -3.89 11.98; Mo -4.24 2.49 -11.82; Si 2.13 4.06 11.98; Si -2.20 1.29 12.74; Si 3.11 4.99 -11.82; Si 2.82 -2.68 12.74; Mo 5.00 -1.29 12.40; Si -4.34 -2.68 12.74"}, "run_times": ["relaxations with the learned potential PET-MAD, which propose the guest's sites, 3 runs (81 to 162 atoms): 71 to 226 s each on 16 vCPUs (AMD EPYC, Intel Xeon).", "r²SCAN relaxation, 22 runs (81 to 162 atoms): 45 to 1,017 s each on 8 vCPUs (AMD EPYC, Intel Xeon).", "r²SCAN single point, with a search for lower electronic states, in the DFT code, 4 runs (81 atoms): 231 to 673 s each on 8 vCPUs (AMD EPYC, Intel Xeon).", "PBEsol stresses of the perfect crystal, for its lattice, in the DFT code (3 atoms): 20 s on 16 vCPUs (AMD EPYC).", "PBEsol single point, with a search for lower electronic states, in the DFT code, 4 runs (81 atoms): 78 to 506 s each on 8 vCPUs (AMD EPYC, Intel Xeon).", "RPBE stresses of the perfect crystal, for its lattice, in the DFT code (3 atoms): 19 s on 16 vCPUs (AMD EPYC).", "RPBE single point, with a search for lower electronic states, in the DFT code, 4 runs (81 atoms): 99 to 111 s each on 8 vCPUs (AMD EPYC).", "r²SCAN single point, with a search for lower electronic states, in the DFT code, 6 runs (162 atoms): 27 to 48 s each on one H200.", "PBEsol single point, with a search for lower electronic states, in the DFT code, 4 runs (162 atoms): 14 to 19 s each on one H200.", "RPBE single point, with a search for lower electronic states, in the DFT code, 3 runs (162 atoms): 15 to 22 s each on one H200.", "RPBE single point, with a search for lower electronic states, in the DFT code, 4 runs (162 to 432 atoms): 17 to 42 s each on one H100.", "r²SCAN relaxation, 5 runs (162 to 432 atoms): 12 to 26 s each on one H100.", "r²SCAN single point, with a search for lower electronic states, in the DFT code, 3 runs (162 to 432 atoms): 66 to 70 s each on one H100.", "PBEsol single point, with a search for lower electronic states, in the DFT code, 3 runs (162 to 432 atoms): 20 to 35 s each on one H100.", "rev-vdW-DF2 stresses of the perfect crystal, for its lattice, in the DFT code (3 atoms): 36 s on 16 vCPUs (Intel Xeon).", "rev-vdW-DF2 single point, with a search for lower electronic states, in the DFT code, 2 runs (81 atoms): 89 to 112 s each on 8 vCPUs (AMD EPYC).", "rev-vdW-DF2 single point, with a search for lower electronic states, in the DFT code, 2 runs (432 atoms): 25 to 34 s each on one H100."]}